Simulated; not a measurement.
{"formula": "SrPd4As2", "space_group": "Cmmm", "property": "electric field gradients and quadrupole couplings", "method": {"name": "r²SCAN", "program": "dft", "known_error": "In our tests on 74 crystals, 83 quadrupole couplings of various elements lay typically 10% from the measured ones, and within 25% four times in five, though small ones can be far off."}, "notes": ["The gradients are for atoms at rest. Vzz is the tensor's principal value of largest size. A coupling is the size of eQVzz/h, for the isotope's tabulated quadrupole moment Q (Stone, IAEA, INDC(NDS)-0833, 2021). A site's number counts its element's sites in the structure's order."], "caution": "Some of these results are doubtful; see the notes after them.", "values": {"sites": {"Sr": {"Vzz_1e21_V_per_m2": -3.8, "asymmetry": 0.1, "isotope": "87Sr", "quadrupole_coupling_size_MHz": 28.0, "highest_NQR_line_MHz": 4.66}, "Pd1": {"Vzz_1e21_V_per_m2": null}, "Pd2": {"Vzz_1e21_V_per_m2": null}, "As": {"Vzz_1e21_V_per_m2": 15.3, "asymmetry": 0.17, "Vzz_axis": "along b (towards a neighbouring As)", "isotope": "75As", "quadrupole_coupling_size_MHz": 115, "highest_NQR_line_MHz": 57.9}}}, "structure": {"cell": {"a": 4.409, "b": 13.342, "c": 4.432}, "sites": [["Sr", "2a", 0, 0, 0], ["Pd", "4i", 0, 0.3177, 0], ["Pd", "4j", 0, 0.1839, 0.5], ["As", "4j", 0, 0.3977, 0.5]], "relaxed_in": "r²SCAN", "starting_structure": "a calculated one from the Alexandria database"}, "ground_state": {"method": "r²SCAN", "program": "dft", "energy_above_hull_meV_per_atom": 32, "magnetic_order": "none"}, "notes_on_the_results": {"notes": ["In 10²¹ V/m², Vzz comes out as +4.16 (asymmetry 0.22) at Pd1 and +4.33 (asymmetry 0.34) at Pd2. That isn't given as a value, since it's what is left of large parts that cancel, on which our codes have disagreed.", "By Löwdin's projections, As's p orbital along the axis of Vzz holds 1.05 electrons, and the two across it 1.26 each on average. These counts move charge from anions to cations, so they compare only between sites with like neighbours, and to about 0.03 electron. In our tests such counts followed large changes of a gradient, but not always those of about 10%.", "At Sr, a coarser mesh of k-points may change the gradient by up to a quarter, or by 0.04 × 10²¹ V/m² where it is small.", "The remaining notes are on the crystal's structure and ground state.", "The crystal lies 32 meV per atom above another structure of this formula, one from Alexandria in space group P4_2/mnm."]}, "run_times": {"this_property": ["r²SCAN single point with electric field gradients, 2 runs (7 atoms): 12 s (1,536 k-points) and 28 s (3,300 k-points) on 16 vCPUs (Intel Xeon).", "r²SCAN single point (7 atoms, 672 k-points): 48 s on 4 vCPUs (Intel Xeon).", "Together these used 14 vCPU-minutes."]}}